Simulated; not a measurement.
{"formula": "BaTi2Nb2O6", "space_group": "P4/mmm", "property": "band gap", "method": {"name": "HSE06, without phonons or spin–orbit coupling", "program": "dft", "known_error": "In our tests HSE06 closed several narrow gaps, of up to 0.3 eV, and an optical one of 0.75 eV. A zero can also be false where the real crystal has a lower symmetry."}, "notes": ["No moments were allowed, so a gap that needs them would be missed.", "The calculation keeps the crystal's symmetry, so it could miss a gap that needs orbitals or charges to order, or atoms to pair."], "caution": "The crystal's structure or ground state is in some doubt; see the notes after the results.", "structure": {"cell": {"a": 4.105, "c": 8.212}, "sites": [["Ba", "1a", 0, 0, 0], ["Ti", "2h", 0.5, 0.5, 0.2389], ["Nb", "2e", 0, 0.5, 0.5], ["O", "1b", 0, 0, 0.5], ["O", "1c", 0.5, 0.5, 0], ["O", "4i", 0, 0.5, 0.2439]], "relaxed_in": "r²SCAN+U (U = 1.4 eV on Ti)", "starting_structure": "a calculated one, made by putting other elements into a structure from the Materials Project or the Crystallography Open Database and relaxing it with the learned potential PET-OMat"}, "values": {"band_gap_eV": 0.0}, "ground_state": {"method": "r²SCAN+U", "program": "dft", "energy_above_hull_meV_per_atom": 41, "band_gap_eV": 0.0, "magnetic_order": "none"}, "notes_on_the_results": {"notes": ["The valence and conduction bands overlap, by at least 0.13 eV.", "The remaining notes are on the crystal's structure and ground state.", "The crystal comes out as a metal with its U, which suits insulators: a U favours moments, and an order of charges or orbitals that would open a gap can be missed."]}, "run_times": {"this_property": ["HSE06 single point with band energies (11 atoms, 128 k-points, bands at 8 k-points): 33 s on 16 vCPUs (Intel Xeon Platinum 8175M).", "HSE06 single point (11 atoms, 128 k-points): 10 s on 16 vCPUs (AMD EPYC).", "Together these used 11 vCPU-minutes."]}}